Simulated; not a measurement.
{"formula": "Mg8CuZn4", "space_group": "I4/m", "property": "optical response and colour of a metal", "method": {"name": "r²SCAN", "program": "dft", "known_error": "In our tests on 21 metals, its reflectance near 633 nm missed the measured one by 4 percentage points in the median, but by 19 to 28 in copper, TiN and AuAl₂, and in an earlier test by 38 in VN."}, "notes": ["The spectrum is that of independent particles, without local fields or spin–orbit coupling. The free electrons' damping isn't calculated, but taken as 0.1 eV. The transitions between bands are smeared by 0.1 eV, and their lifetimes, which would smooth peaks and dips, are left out.", "A reflectance is a flat surface's at normal incidence, and the colour is that of its mirror reflection in daylight. They and ε are means over polarisations. The film is free-standing and has that mean ε, and the sunlight is AM1.5G. The sphere is far smaller than the wavelength, and a value for a range is a mean over photon energy.", "The lowest plasmon is taken as the first energy at which ε₁ rises through zero with an ε₂ under 2, or under 5 if that zero is sharp. The strongest peak of energy loss can lie far higher. Over 8 eV ε₁ often grazes zero, so the plasmon can be many eV wide, and another zero could have counted. Its energy hasn't been tested against measurement."], "caution": "The crystal's structure or ground state is in some doubt; see the notes after the results.", "structure": {"cell": {"a": 12.376, "c": 3.169}, "sites": [["Mg", "8h", 0.061, 0.3549, 0], ["Mg", "8h", 0.1468, 0.7828, 0], ["Cu", "2a", 0, 0, 0], ["Zn", "8h", 0.3413, 0.5308, 0]], "relaxed_in": "r²SCAN", "starting_structure": "a calculated one from the Alexandria database"}, "values": {"unscreened_plasma_energy_of_free_electrons_eV": 6.54, "least_unscreened_plasma_energy_over_polarisations_eV": 6.47, "polarisation_of_plasmon_and_onset": "none, as they are those of the mean ε", "lowest_plasmon_eV": 11.55, "interband_onset_eV": null, "reflectance_percent": {"450 nm": 87, "550 nm": 88, "633 nm": 89, "650 nm": 89}, "permittivity_at_633_nm": {"ε1": -32, "ε2": 12}, "interband_ε2": {"0.5 eV": 204, "0.75 eV": 106, "1 eV": 68, "1.25 eV": 45, "1.5 eV": 24, "2 eV": 11, "3 eV": 4.1, "5 eV": 1.2}, "plasmonic_quality_−ε1/ε2_at_633_nm": 2.7, "colour_CIELAB": {"L*": 95, "a*": 0, "b*": 1, "C*": 1}, "sunlight_absorbed_by_an_opaque_piece_percent": 12, "daylight_through_a_10_nm_film_percent": 21, "width_of_hyperbolic_range_eV": 0.0, "absorption_of_a_small_sphere_in_water_um2_per_um3": {"400 to 700 nm": 5.9, "700 to 1350 nm": 1.1}, "mean_interband_ε2_from_800_to_2500_nm": 79}, "ground_state": {"method": "r²SCAN", "program": "dft", "energy_above_hull_meV_per_atom": 90, "magnetic_order": "none"}, "notes_on_the_results": {"notes": ["The free electrons' plasma energy is 6.54 eV (6.5 across c and 6.7 along c). With the transitions between bands, the lowest plasmon lies at 11.55 eV, where the mean ε₁ rises through zero and ε₂, with the free electrons' part, is 0.30.", "The mean ε₂ of the transitions between bands is already over 1 at 0.3 eV, the lowest energy that is looked at, so no onset is given. A clear window, in which it stays under 1 just above the plasmon, is looked for only where the plasmon lies under 5 eV.", "At 633 nm, depending on the polarisation, it reflects 90% across c and 87% along c, a contrast of 2 points by the unrounded values.", "The absorption of a small sphere of it in water has no strong, clear peak between 0.5 and 5 eV, but rises to 272 μm² per μm³ by 5 eV. The sphere's plasmon needs ε₁ near −3.5 and a small ε₂.", "The remaining notes are on the crystal's structure and ground state.", "The crystal's relaxation moved far from the starting structure."]}, "run_times": {"this_property": ["r²SCAN single point with independent-particle optics (13 atoms, 324 k-points, 162-point k-mesh for the optics, 146 bands, k·p interpolation between the k-points): 2.4 min on 4 vCPUs (Intel Xeon)."]}}